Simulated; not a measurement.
{"formula": "Ca2Co2RhIr2B4", "space_group": "Fmmm", "property": "orbital make-up of the electronic states", "method": {"name": "r²SCAN, with Löwdin's projections of the states", "program": "our DFT code", "known_error": "In our tests on 61 crystals, our DFT code and VASP agreed within 0.05 eV on a centre and 1 point on a share nine times in ten, but another choice of orbitals often changes a share by 10 to 60% of itself, and typically moves a centre by 0.1 eV, or by 0.3 for an early metal's d and 0.7 for a metal's p."}, "notes": ["Our DFT code projects the states on free atoms' orbitals, made orthogonal by Löwdin's method, and our own script averages over energy, so counts and shares are approximate.", "A shell's centre is the mean energy of the middle 80% of its filled states, over all its element's atoms, and its marks are the means around their 10% and 90% points. Its count includes its share of the bonds, so a formally empty shell has one too.", "Energies are from the Fermi level, and states are counted down to −12 eV, or −17 for B 2p. A shell may have gaps between its marks, so its centre is a mean and needn't be a level. Weight in a distant band can pull a mark far out, and the centre too.", "Densities of states are of both spins, and are converged to about 5%, except beside narrow peaks and in dips. Those at the Fermi level are averaged over about 0.1 eV, so beside a steep edge they take in its tail.", "The rest of the states lies in shells that aren't named, such as most elements' outer s, or in no orbital, as between the atoms. Most metals' empty p shells aren't projected on, so their neighbours' counts and shares take in part of that weight.", "The empty d shell of Ca is projected on for the shares, and not for the counts.", "The d shell of Ca is wide enough to take in part of the neighbours' states, so its weight at the Fermi level can be too high.", "These states are calculated without spin–orbit coupling, which would split Ir 5d.", "The remaining notes are on the crystal's structure and ground state.", "r²SCAN puts the magnetic metals Cr, Fe and Co too low in energy beside many of their compounds, so one that has been made can seem unstable, most of all where that element is among its competing phases."], "structure": {"cell": {"a": 5.371, "b": 9.786, "c": 10.927}, "sites": [["Ca", "8i", 0, 0, 0.3563], ["Co", "8e", 0.25, 0.25, 0], ["Rh", "4a", 0, 0, 0], ["Ir", "8f", 0.25, 0.25, 0.25], ["B", "16m", 0, 0.1678, 0.1233]], "relaxed_in": "r²SCAN", "starting_structure": "a calculated one from the Open Quantum Materials Database"}, "values": {"filled_shells": {"Co 3d": {"electrons_per_atom": 7.9, "centre_eV": -1.65, "lower_mark_eV": -4.1, "upper_mark_eV": -0.6}, "Rh 4d": {"electrons_per_atom": 8.3, "centre_eV": -2.93, "lower_mark_eV": -5.7, "upper_mark_eV": -1.2}, "Ir 5d": {"electrons_per_atom": 7.9, "centre_eV": -3.93, "lower_mark_eV": -7.2, "upper_mark_eV": -1.4}, "B 2p": {"electrons_per_atom": 2.6, "centre_eV": -4.09, "lower_mark_eV": -6.8, "upper_mark_eV": -1.1}}, "states_at_the_fermi_level_per_eV_per_atom": 0.41, "mean_states_per_eV_per_atom_in_ranges_from_the_fermi_level": {"−1.5 to 0 eV": 0.87, "−0.3 to 0 eV": 0.41, "0 to 0.3 eV": 0.27, "0 to 1.5 eV": 0.28}, "shares_at_the_fermi_level_percent": {"Co 3d": 32, "B 2p": 29, "Ir 5d": 14, "Ca 3d": 8, "Rh 4d": 5, "the rest": 11}, "states_at_the_fermi_level_per_eV_per_atom_of_its_element": {"Ca 3d": 0.19, "Co 3d": 0.72, "Rh 4d": 0.23, "Ir 5d": 0.31, "B 2p": 0.33}}, "ground_state": {"method": "r²SCAN", "program": "our DFT code", "energy_above_hull_meV_per_atom": 56, "magnetic_order": "none"}, "notes_on_the_results": {"notes": ["Within 1.5 eV of the Fermi level the density of states, per eV and atom and averaged over about 0.1 eV, is highest (1.36) at −0.75 eV. It stays above half of that from −1.63 to −0.53 eV, which reaches beyond those 1.5 eV. Within 1.5 eV of the Fermi level it is lowest (0.081) at +0.35 eV."]}, "run_times": {"this_property": ["Our DFT code, r²SCAN single point with density of states, 2 runs (11 atoms, 8×8×8 k-mesh, 15×15×15 k-mesh for the density of states): 51 to 94 s each on 16 vCPUs (Intel Xeon).", "Of these, the runs added for the analysis of the shells (methods run: r²SCAN) used 25 vCPU-minutes.", "Of these, the runs added for the analysis of the Fermi level (methods run: r²SCAN) used 14 vCPU-minutes.", "A calculation may also rest on runs that weren't added for it."]}}